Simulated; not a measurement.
{"formula": "W5O11(PO4)2", "space_group": "P2_1/c", "property": "relaxed structure and formation energy", "method": {"name": "r²SCAN+U (U = 3 eV on W)", "program": "dft", "known_error": "On oxides and halides with a U in our tests, it missed measured formation enthalpies by 0.03 eV per atom and volumes by 1% on average. Its competing phases and elements may have used any of our builds. Put on one zero, their energies agreed within 0.13 meV per atom in nine of ten, but about one magnetic run in fifty ended in another state."}, "notes": ["A learned potential took the relaxation's first steps, and DFT finished it. No distortion of lower symmetry was looked for, except any that an order of spins or orbitals brings, so the crystal may be unstable against one.", "The values with spin–orbit coupling rest on a further run, with no atom moved and the spins started along c. All the others leave it out.", "The hull is built from a list of measured and predicted phases of these elements, in the same method. Most of those were relaxed by a learned potential and then loosely by DFT, which in a few left the potential's cell as it was.", "The energies of the metals with a U, and of O₂, F₂ and Cl₂, each have a shift that is fitted to measured formation enthalpies.", "The states at the Fermi level are averaged over about 0.1 eV.", "A label such as W1 counts that element's sites, in the structure's order.", "The formation energy is relative to W's fitted energy, black P (measured enthalpies usually start from red P or else from white P, which lies higher) and O₂'s fitted energy.", "The formation energy isn't corrected for spin–orbit coupling.", "The magnetic orders were compared without spin–orbit coupling, which is strong on W, and can change which is lowest.", "r²SCAN+U can choose the wrong magnetic order, or give one to a crystal that really has none.", "A U can give moments to a compound with one d electron that really has none, as it does the metal SrVO₃, and VO₂, whose ions really pair."], "caution": "Some of these results are doubtful; see the notes after them.", "structure": {"cell": {"a": 5.302, "b": 6.589, "c": 21.176, "beta": 104.05}, "sites": [["W", "2a", 0, 0, 0], ["W", "4e", 0.1436, 0.1603, 0.6464], ["W", "4e", 0.4306, 0.1727, 0.4267], ["P", "4e", 0.3187, 0.5325, 0.3034], ["O", "2d", 0.5, 0, 0.5], ["O", "4e", 0.076, 0.177, 0.0744], ["O", "4e", 0.1218, 0.6762, 0.3214], ["O", "4e", 0.1108, 0.0226, 0.3886], ["O", "4e", 0.2153, 0.0264, 0.7319], ["O", "4e", 0.2483, 0.1435, 0.9652], ["O", "4e", 0.2611, 0.6855, 0.5438], ["O", "4e", 0.3493, 0.1595, 0.8449], ["O", "4e", 0.3943, 0.0159, 0.6207], ["O", "4e", 0.4182, 0.1363, 0.1897]], "relaxed_in": "r²SCAN+U (U = 3 eV on W)", "before_relaxation": {"source": "a calculated one from the Materials Project", "space_group": "P2_1/c", "cell": {"a": 5.395, "b": 6.71, "c": 21.57, "beta": 104.15}, "sites": [["W", "2a", 0, 0, 0], ["W", "4e", 0.1446, 0.1649, 0.6475], ["W", "4e", 0.4289, 0.1699, 0.426], ["P", "4e", 0.3153, 0.5302, 0.3035], ["O", "2d", 0.5, 0, 0.5], ["O", "4e", 0.0743, 0.1759, 0.0747], ["O", "4e", 0.1124, 0.6697, 0.3192], ["O", "4e", 0.1175, 0.0164, 0.3864], ["O", "4e", 0.2217, 0.0295, 0.7326], ["O", "4e", 0.2364, 0.15, 0.9641], ["O", "4e", 0.2698, 0.68, 0.5427], ["O", "4e", 0.3476, 0.1585, 0.8448], ["O", "4e", 0.3858, 0.012, 0.62], ["O", "4e", 0.4265, 0.1386, 0.1885]]}}, "values": {"formation_energy_eV_per_atom": -2.281, "energy_above_hull_meV_per_atom": 0, "band_gap_eV": 0.0, "states_at_fermi_level_per_eV_per_atom": 0.06, "unenhanced_sommerfeld_coefficient_mJ_per_K2_per_mol_of_atoms": 0.13, "density_g_per_cm3": 5.95, "volume_Å3_per_atom": 13.8, "magnetic_order": "ferromagnetic", "kind_of_order_is_decided_in_this_method": false, "net_moment_μB_per_formula_unit": 2.0, "band_gap_with_spin_orbit_eV": 0.0, "states_at_fermi_level_with_spin_orbit_per_eV_per_atom": 0.06, "dimensions_of_bonding": 3, "is_polar": false, "nearest_neighbours_Å": {"P–O": 1.53, "W–O": 1.82}, "neighbours": {"W1, W2 and W3": "6 O at 1.82 to 2.03 Å [WO₆ octahedron, uneven bonds, angles 86 to 94°]", "P": "4 O at 1.53 Å", "O1, O2, O4, O6, O7 and O9": "2 W at 1.82 to 1.97 Å (162 to 180° apart)", "O3, O5, O8 and O10": "1 P at 1.53 Å and 1 W at 1.97 to 2.03 Å (P–O–W 151 to 173°)"}, "shortest_distances_of_other_pairs_Å": {"W–W": 3.73}, "lowest_mixture_of_other_formulas": [{"formula": "W3O7(PO4)", "space_group": "P2_12_12_1", "share_of_atoms": 0.577, "formation_energy_eV_per_atom": -2.272, "structure_is_from": "the Materials Project"}, {"formula": "W2O4(PO4)", "space_group": "P2_12_12_1", "share_of_atoms": 0.423, "formation_energy_eV_per_atom": -2.293, "structure_is_from": "the Materials Project"}], "energy_above_that_mixture_meV_per_atom": -1}, "measured": ["Measured on P2W5O19 (P21): volume 13.65 Å³/atom (diffraction)."], "notes_on_the_results": {"notes": ["Through its 6 O, W1 shares corners with 6 W (W–O–W 164 to 178°). Through its 6 O, W2 shares corners with 3 W (W–O–W 162 to 178°) and 3 P. Through its 6 O, W3 shares corners with 5 W (W–O–W 162 to 180°) and 1 P. Through its 4 O, P shares corners with 4 W.", "Another structure of this formula, a measured one (COD 1001234) in space group P2_1, is level with the crystal, and has nearly the same volume.", "The relaxed crystal is itself among the listed phases, one from the Materials Project, and the Materials Project or the COD lists a sample in its space group.", "The magnetic order is undecided, since the lowest states are too close to rank with confidence.", "Occupations of the d shells' natural orbitals, out of 1 for each spin, with U = 3 eV on W: W1, majority 0.53, 0.51, 0.46, 0.36 × 2 and minority 0.36, 0.35, 0.25, 0.24 × 2; W2, majority 0.41 × 2, 0.38, 0.37, 0.35 and minority 0.37, 0.36, 0.30 × 2, 0.29; W3, majority 0.50, 0.49, 0.43, 0.37, 0.36 and minority 0.36, 0.35, 0.27, 0.25 × 2.", "The electrons with a U may settle in several states, and this is the lowest that a search found in this cell.", "Its Fermi level lies about 1.0 eV above a gap of about 1.4 eV, with 4 electrons between them for every 52 atoms.", "The crystal comes out as a metal with its U, which suits insulators: a U favours moments, and an order of charges or orbitals that would open a gap can be missed."]}, "run_times": {"relaxation_and_ground_state": ["The learned potential PET-MAD, first guess at the structure, which DFT may not use (52 atoms): 19 s on 4 vCPUs (AMD EPYC).", "r²SCAN+U single point, 14 runs (spin-polarised): from 11 s (52 atoms, 24 k-points, light settings) to 4.9 min (104 atoms, 64 k-points) on 16 vCPUs, summing to 14 min.", "r²SCAN+U single point, 15 runs (52 atoms): from 21 s (12 k-points, spin-polarised, light settings) to 2.9 min (24 k-points, spin-polarised, light settings) on 4 vCPUs, summing to 18 min.", "r²SCAN+U single point, 3 runs (104 atoms, spin-polarised): from 5 s (18 k-points, light settings) to 15 s (64 k-points) on one H100 GPU, summing to 33 s.", "r²SCAN+U search for the lowest filling of the orbitals (52 atoms, 9 k-points, spin-polarised, light settings): 3.5 min on 16 vCPUs (Intel Xeon).", "r²SCAN+U search for the lowest filling of the orbitals (52 atoms, 9 k-points, spin-polarised, light settings): 46 s on 4 vCPUs (AMD EPYC 9R45).", "r²SCAN+U single point (52 atoms, 16 k-points, spin-polarised): 52 s on 16 vCPUs (Intel Xeon 6975P-C).", "r²SCAN+U relaxation, 3 runs (spin-polarised): from 3.5 min (52 atoms, 60 k-points, 7 steps) to 12 min (104 atoms, 36 k-points, 7 steps) on 16 vCPUs, summing to 20 min.", "r²SCAN+U single point with band energies (52 atoms, 128 k-points, bands at 104 k-points, spin-polarised): 8 s on one H100 GPU.", "r²SCAN+U single point with band energies (52 atoms, 128 k-points, bands at 29 k-points, spin-polarised): 87 s on 16 vCPUs (Intel Xeon).", "r²SCAN+U single point with density of states (52 atoms, 30 k-points, 240-point k-mesh for the density of states, spin-polarised): 7 s on one H100 GPU.", "r²SCAN+U+SOC single point with density of states (52 atoms, 30 k-points, 240-point k-mesh for the density of states): 3.1 min on 16 vCPUs (AMD EPYC).", "Together these used 13 vCPU-hours and 47 s of an H100."]}}